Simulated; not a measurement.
{"formula": "LiCuPu2O2Se2", "space_group": "P-4m2", "property": "magnetic ground state among collinear orders", "method": {"name": "r²SCAN", "program": "dft", "known_error": "On compounds of Ce, Yb and the actinides in our tests, it told rightly whether a magnet has a net moment or is an antiferromagnet in 29 of 41, and gave moments to 30 of 43 that have no magnetic order."}, "notes": ["The moments are spins alone, and a site's is that within a sphere whose radius is about 0.4 of its atom's shortest bond.", "A label such as O1 counts that element's sites, in the structure's order.", "The values with spin–orbit coupling rest on a further run, with no atom moved and the spins started along c. All the others leave it out. A small change in an actinide's spin doesn't show that the coupling matters little.", "A partly filled 5f shell has several states in r²SCAN, and a calculation can end in one that is up to 0.1 eV per atom above the lowest, with another gap and another ranking of the magnetic orders.", "The moments on plutonium are the spins alone, without the orbital moment, which opposes the spin and is usually as large or larger. The real moments on plutonium, and their order, may be quite different, or they may vanish. With five 5f electrons plutonium's real moment is about 1 μB at most, and with six it is zero, so a larger spin here doesn't mean a larger real moment.", "r²SCAN puts the filled 5f levels of plutonium too high and the empty ones too low, so the real gap may be much wider than r²SCAN's."], "caution": "Some of these results are doubtful; see the notes after them.", "values": {"magnetic_order": "ferromagnetic", "kind_of_order_is_decided_in_this_method": false, "net_moment_μB_per_formula_unit": 10.0, "magnetisation_T": 0.84, "site_moments_μB": {"Pu": 4.36, "O1": [-0.02, -0.06], "O2": -0.03}, "with_spin_orbit": {"sizes_of_spin_moments_μB": {"Pu": 4.18}, "net_spin_moment_μB_per_formula_unit": 9.67}, "without_it_on_the_same_k_points": {"sizes_of_spin_moments_μB": {"Pu": 4.36}, "net_spin_moment_μB_per_formula_unit": 10.0}, "list_of_orders_from_another_structure_or_filling": [{"order": "spins opposed in half of the Pu–Pu pairs at 3.72 Å, half at 3.97 Å and half at 6.94 Å", "energy_meV_per_magnetic_atom": -88}, {"order": "spins opposed in all of the Pu–Pu pairs at 3.72 Å, none at 3.97 Å and all at 6.94 Å", "energy_meV_per_magnetic_atom": -42}, {"order": "spins opposed in half of the Pu–Pu pairs at 3.72 Å, all at 3.97 Å and half at 6.94 Å", "energy_meV_per_magnetic_atom": -32}, {"order": "parallel spins", "energy_meV_per_magnetic_atom": 0}]}, "structure": {"cell": {"a": 3.967, "c": 8.818}, "sites": [["Li", "1a", 0, 0, 0], ["Cu", "1b", 0.5, 0.5, 0], ["Pu", "2g", 0, 0.5, 0.3612], ["O", "1c", 0.5, 0.5, 0.5], ["O", "1d", 0, 0, 0.5], ["Se", "2g", 0, 0.5, 0.8282]], "relaxed_in": "r²SCAN", "starting_structure": "a calculated one from the Open Quantum Materials Database"}, "ground_state": {"method": "r²SCAN", "program": "dft", "energy_above_hull_meV_per_atom": 10}, "notes_on_the_results": {"notes": ["By their coarse meshes of k-points, the list's energies can be several meV off.", "The magnetic order is undecided, since an order that lay near or below parallel spins in rougher runs has no final run on this structure. The values are for the lowest that has one.", "This is the lowest state found from seven collinear starts. The list's distances and energies, per Pu, are from rougher runs with fewer k-points, on the structure to which parallel spins first relaxed. With the two compared states relaxed and with the full k-points, the best other state lies 4.1 meV per Pu higher. The list leaves out further states, from +4.0 up.", "Parallel spins gain 95 meV per Pu by a distortion that changes the crystal's symmetry, to which an opposed order led. Much of that gain may come from another filling of the f orbitals, and not from the atoms' moves.", "A distortion to a lower symmetry shifts atoms by up to 0.01 Å, which is averaged out in the structure that is given.", "Another order, which lay 42 meV per Pu below parallel spins in the rougher runs, has no final run on this state's structure. So their lead may be smaller.", "The list is from before parallel spins gained 95 meV per Pu, so its differences hold much of that gain, and aren't couplings of the spins.", "The ground state's band edges weren't searched for again with spin–orbit coupling, so its gap with that may be too wide."]}}